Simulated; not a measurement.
{"series": "On GaF₃(01-12) at its fivefold site, one Ga atom takes one HCOO after another", "what_changes": "their number", "about": "These values are gathered from the members' own records, and the series may have further members that aren't given here. A pair of members is compared in the methods that have both. The methods disagree on it if two put it in opposite orders, each by more than any stated margin, and it's otherwise too close to tell if one is within that margin. Signs are counted likewise. A percentage is null where the mean size is within the margin. Agreement between methods doesn't show that they're right.", "quantities": [{"quantity": "the energy to take up the last ligand from its acid, in eV", "methods_and_checks": ["A model of a step in thermal atomic layer etching. Materials and reagents are varied systematically, so this pair needn't be a known or workable etch. Each value is the energy of its equation's right side less the left, so a large positive one is a very unfavourable step. What isn't in square brackets is a gas. Each gas is the one written molecule, though some would condense or form dimers, as those of Al and Ga do strongly. Plane-wave PAW DFT, with no zero-point terms. Learned potentials proposed the structures, r²SCAN+rVV10 converged them, and any other method is a single point on those. RPBE has no dispersion term, so can put a state that dispersion binds, as it does a large adsorbed molecule, far too high. This sort missed our check against the temperatures at which chlorosilanes and TiCl₄ begin to etch fluoride powders, which tests only an order. Over 17 cases, the energy of an atom's whole removal from one flat face in r²SCAN+rVV10 put 28 of 38 like pairs (74%) in the measured order, where the mark was 75% and chance gives 50%. Those cases rest on seven slabs, and no other ligand or sort of surface was tested. With two or more ligands on the atom, one search alone can miss a far lower form. "], "members": [{"member": "1", "note": "[surface] + HCOOH → [Ga with 1 HCOO] + HF.", "r²SCAN+rVV10": -1.15, "HSE06-D3(BJ)": -1.06, "rev-vdW-DF2": -0.96, "RPBE": -0.45, "ωB97M-V": -1.15}, {"member": "2", "note": "[Ga with 1 HCOO] + HCOOH → [Ga with 2 HCOO] + HF. By a learned potential, the surface with 2 HCOO on its Ga atom and 2 F fewer is metastable by about 1.1 eV.", "r²SCAN+rVV10": -0.38, "HSE06-D3(BJ)": -0.2, "rev-vdW-DF2": -0.22, "RPBE": 0.48, "ωB97M-V": -0.38}, {"member": "3", "note": "[Ga with 2 HCOO] + HCOOH → [Ga with 3 HCOO] + HF. By a learned potential, the surface with 3 HCOO on its Ga atom and 3 F fewer is metastable by about 1.3 eV.", "r²SCAN+rVV10": 0.29, "HSE06-D3(BJ)": 0.46, "rev-vdW-DF2": 0.41, "RPBE": 1.13, "ωB97M-V": 0.26}], "agreement": {"margin": 0.03, "all methods but RPBE": {"on_each_member's_sign": {"agree": 3, "disagree": 0}, "on_each_pair's_order": {"agree": 3, "disagree": 0}}, "all methods": {"on_each_member's_sign": {"agree": 2, "disagree": 1}, "on_each_pair's_order": {"agree": 3, "disagree": 0}}, "HSE06-D3(BJ) against r²SCAN+rVV10": {"on_each_member's_sign": {"agree": 3, "disagree": 0}, "on_each_pair's_order": {"agree": 3, "disagree": 0}, "mean_difference": 0.147, "mean_absolute_difference_as_percent_of_the_mean_size": 24.2, "mean_absolute_difference_in_changes_between_members_as_percent_of_their_mean_size": 6.3}, "rev-vdW-DF2 against r²SCAN+rVV10": {"on_each_member's_sign": {"agree": 3, "disagree": 0}, "on_each_pair's_order": {"agree": 3, "disagree": 0}, "mean_difference": 0.157, "mean_absolute_difference_as_percent_of_the_mean_size": 25.8, "mean_absolute_difference_in_changes_between_members_as_percent_of_their_mean_size": 4.9}, "ωB97M-V against r²SCAN+rVV10": {"on_each_member's_sign": {"agree": 3, "disagree": 0}, "on_each_pair's_order": {"agree": 3, "disagree": 0}, "mean_difference": -0.01, "mean_absolute_difference_as_percent_of_the_mean_size": 1.6, "mean_absolute_difference_in_changes_between_members_as_percent_of_their_mean_size": 2.1}, "RPBE against r²SCAN+rVV10": {"on_each_member's_sign": {"agree": 2, "disagree": 1}, "on_each_pair's_order": {"agree": 3, "disagree": 0}, "mean_difference": 0.8, "mean_absolute_difference_as_percent_of_the_mean_size": 131.9, "mean_absolute_difference_in_changes_between_members_as_percent_of_their_mean_size": 11.1}}}, {"quantity": "the energy for the atom to leave with its ligands, in eV", "methods_and_checks": ["A model of a step in thermal atomic layer etching. Materials and reagents are varied systematically, so this pair needn't be a known or workable etch. Each value is the energy of its equation's right side less the left, so a large positive one is a very unfavourable step. What isn't in square brackets is a gas. Each gas is the one written molecule, though some would condense or form dimers, as those of Al and Ga do strongly. Plane-wave PAW DFT, with no zero-point terms. Learned potentials proposed the structures, r²SCAN+rVV10 converged them, and any other method is a single point on those. RPBE has no dispersion term, so can put a state that dispersion binds, as it does a large adsorbed molecule, far too high. This sort missed our check against the temperatures at which chlorosilanes and TiCl₄ begin to etch fluoride powders, which tests only an order. Over 17 cases, the energy of an atom's whole removal from one flat face in r²SCAN+rVV10 put 28 of 38 like pairs (74%) in the measured order, where the mark was 75% and chance gives 50%. Those cases rest on seven slabs, and no other ligand or sort of surface was tested. With two or more ligands on the atom, one search alone can miss a far lower form. "], "members": [{"member": "1", "note": "[Ga with 1 HCOO] → [vacancy] + GaF₂(HCOO). In r²SCAN+rVV10 the vacancy can heal by 1.1 eV.", "r²SCAN+rVV10": 5.43, "HSE06-D3(BJ)": 4.85, "rev-vdW-DF2": 4.31, "RPBE": 2.47, "ωB97M-V": 5.25}, {"member": "2", "note": "[Ga with 2 HCOO] → [vacancy] + GaF(HCOO)₂. By a learned potential, the surface with 2 HCOO on its Ga atom and 2 F fewer is metastable by about 1.1 eV. In r²SCAN+rVV10 the vacancy can heal by 1.1 eV.", "r²SCAN+rVV10": 5.67, "HSE06-D3(BJ)": 4.95, "rev-vdW-DF2": 4.45, "RPBE": 2.03, "ωB97M-V": 5.52}, {"member": "3", "note": "[Ga with 3 HCOO] → [vacancy] + Ga(HCOO)₃. By a learned potential, the surface with 3 HCOO on its Ga atom and 3 F fewer is metastable by about 1.3 eV. In r²SCAN+rVV10 the vacancy can heal by 1.1 eV.", "r²SCAN+rVV10": 5.27, "HSE06-D3(BJ)": 4.43, "rev-vdW-DF2": 3.98, "RPBE": 1.02, "ωB97M-V": 5.17}], "agreement": {"margin": 0.03, "all methods but RPBE": {"on_each_member's_sign": {"agree": 3, "disagree": 0}, "on_each_pair's_order": {"agree": 3, "disagree": 0}}, "all methods": {"on_each_member's_sign": {"agree": 3, "disagree": 0}, "on_each_pair's_order": {"agree": 2, "disagree": 1}}, "HSE06-D3(BJ) against r²SCAN+rVV10": {"on_each_member's_sign": {"agree": 3, "disagree": 0}, "on_each_pair's_order": {"agree": 3, "disagree": 0}, "mean_difference": -0.713, "mean_absolute_difference_as_percent_of_the_mean_size": 13.1, "mean_absolute_difference_in_changes_between_members_as_percent_of_their_mean_size": 65.0}, "rev-vdW-DF2 against r²SCAN+rVV10": {"on_each_member's_sign": {"agree": 3, "disagree": 0}, "on_each_pair's_order": {"agree": 3, "disagree": 0}, "mean_difference": -1.21, "mean_absolute_difference_as_percent_of_the_mean_size": 22.2, "mean_absolute_difference_in_changes_between_members_as_percent_of_their_mean_size": 42.5}, "ωB97M-V against r²SCAN+rVV10": {"on_each_member's_sign": {"agree": 3, "disagree": 0}, "on_each_pair's_order": {"agree": 3, "disagree": 0}, "mean_difference": -0.143, "mean_absolute_difference_as_percent_of_the_mean_size": 2.6, "mean_absolute_difference_in_changes_between_members_as_percent_of_their_mean_size": 20.0}, "RPBE against r²SCAN+rVV10": {"on_each_member's_sign": {"agree": 3, "disagree": 0}, "on_each_pair's_order": {"agree": 2, "disagree": 1}, "mean_difference": -3.62, "mean_absolute_difference_as_percent_of_the_mean_size": 66.3, "mean_absolute_difference_in_changes_between_members_as_percent_of_their_mean_size": 322.5}}}, {"quantity": "the energy of the whole removal from this site, in eV", "methods_and_checks": ["A model of a step in thermal atomic layer etching. Materials and reagents are varied systematically, so this pair needn't be a known or workable etch. Each value is the energy of its equation's right side less the left, so a large positive one is a very unfavourable step. What isn't in square brackets is a gas. Each gas is the one written molecule, though some would condense or form dimers, as those of Al and Ga do strongly. Plane-wave PAW DFT, with no zero-point terms. Learned potentials proposed the structures, r²SCAN+rVV10 converged them, and any other method is a single point on those. RPBE has no dispersion term, so can put a state that dispersion binds, as it does a large adsorbed molecule, far too high. This sort missed our check against the temperatures at which chlorosilanes and TiCl₄ begin to etch fluoride powders, which tests only an order. Over 17 cases, the energy of an atom's whole removal from one flat face in r²SCAN+rVV10 put 28 of 38 like pairs (74%) in the measured order, where the mark was 75% and chance gives 50%. Those cases rest on seven slabs, and no other ligand or sort of surface was tested. With two or more ligands on the atom, one search alone can miss a far lower form. "], "members": [{"member": "1", "note": "[surface] + HCOOH → [vacancy] + GaF₂(HCOO) + HF. In r²SCAN+rVV10 the vacancy can heal by 1.1 eV.", "r²SCAN+rVV10": 4.29, "HSE06-D3(BJ)": 3.8, "rev-vdW-DF2": 3.35, "RPBE": 2.02, "ωB97M-V": 4.1}, {"member": "2", "note": "[surface] + 2 HCOOH → [vacancy] + GaF(HCOO)₂ + 2 HF. In r²SCAN+rVV10 the vacancy can heal by 1.1 eV.", "r²SCAN+rVV10": 4.14, "HSE06-D3(BJ)": 3.7, "rev-vdW-DF2": 3.26, "RPBE": 2.06, "ωB97M-V": 3.99}, {"member": "3", "note": "[surface] + 3 HCOOH → [vacancy] + Ga(HCOO)₃ + 3 HF. In r²SCAN+rVV10 the vacancy can heal by 1.1 eV.", "r²SCAN+rVV10": 4.03, "HSE06-D3(BJ)": 3.64, "rev-vdW-DF2": 3.21, "RPBE": 2.18, "ωB97M-V": 3.9}], "agreement": {"margin": 0.03, "all methods but RPBE": {"on_each_member's_sign": {"agree": 3, "disagree": 0}, "on_each_pair's_order": {"agree": 3, "disagree": 0}}, "all methods": {"on_each_member's_sign": {"agree": 3, "disagree": 0}, "on_each_pair's_order": {"agree": 0, "disagree": 3}}, "HSE06-D3(BJ) against r²SCAN+rVV10": {"on_each_member's_sign": {"agree": 3, "disagree": 0}, "on_each_pair's_order": {"agree": 3, "disagree": 0}, "mean_difference": -0.44, "mean_absolute_difference_as_percent_of_the_mean_size": 10.6, "mean_absolute_difference_in_changes_between_members_as_percent_of_their_mean_size": 38.5}, "rev-vdW-DF2 against r²SCAN+rVV10": {"on_each_member's_sign": {"agree": 3, "disagree": 0}, "on_each_pair's_order": {"agree": 3, "disagree": 0}, "mean_difference": -0.88, "mean_absolute_difference_as_percent_of_the_mean_size": 21.2, "mean_absolute_difference_in_changes_between_members_as_percent_of_their_mean_size": 46.2}, "ωB97M-V against r²SCAN+rVV10": {"on_each_member's_sign": {"agree": 3, "disagree": 0}, "on_each_pair's_order": {"agree": 3, "disagree": 0}, "mean_difference": -0.157, "mean_absolute_difference_as_percent_of_the_mean_size": 3.8, "mean_absolute_difference_in_changes_between_members_as_percent_of_their_mean_size": 23.1}, "RPBE against r²SCAN+rVV10": {"on_each_member's_sign": {"agree": 3, "disagree": 0}, "on_each_pair's_order": {"agree": 0, "disagree": 3}, "mean_difference": -2.07, "mean_absolute_difference_as_percent_of_the_mean_size": 49.8, "mean_absolute_difference_in_changes_between_members_as_percent_of_their_mean_size": 161.5}}}, {"quantity": "the energy of the whole removal from the bulk crystal, in eV", "methods_and_checks": ["A model of a step in thermal atomic layer etching. Materials and reagents are varied systematically, so this pair needn't be a known or workable etch. Each value is the energy of its equation's right side less the left, so a large positive one is a very unfavourable step. What isn't in square brackets is a gas. Each gas is the one written molecule, though some would condense or form dimers, as those of Al and Ga do strongly. Plane-wave PAW DFT, with no zero-point terms. Learned potentials proposed the structures, r²SCAN+rVV10 converged them, and any other method is a single point on those. RPBE has no dispersion term, so can put a state that dispersion binds, as it does a large adsorbed molecule, far too high. This sort missed our check against the temperatures at which chlorosilanes and TiCl₄ begin to etch fluoride powders, which tests only an order. Over 17 cases, the energy of an atom's whole removal from one flat face in r²SCAN+rVV10 put 28 of 38 like pairs (74%) in the measured order, where the mark was 75% and chance gives 50%. Those cases rest on seven slabs, and no other ligand or sort of surface was tested. With two or more ligands on the atom, one search alone can miss a far lower form. "], "members": [{"member": "1", "note": "[Ga's share of the crystal] + HCOOH → GaF₂(HCOO) + HF.", "r²SCAN+rVV10": 2.46, "HSE06-D3(BJ)": 2.1, "rev-vdW-DF2": 1.83, "RPBE": 0.88, "ωB97M-V": 2.31}, {"member": "2", "note": "[Ga's share of the crystal] + 2 HCOOH → GaF(HCOO)₂ + 2 HF.", "r²SCAN+rVV10": 2.31, "HSE06-D3(BJ)": 2.0, "rev-vdW-DF2": 1.75, "RPBE": 0.92, "ωB97M-V": 2.19}, {"member": "3", "note": "[Ga's share of the crystal] + 3 HCOOH → Ga(HCOO)₃ + 3 HF.", "r²SCAN+rVV10": 2.2, "HSE06-D3(BJ)": 1.94, "rev-vdW-DF2": 1.69, "RPBE": 1.04, "ωB97M-V": 2.1}], "agreement": {"margin": 0.03, "all methods but RPBE": {"on_each_member's_sign": {"agree": 3, "disagree": 0}, "on_each_pair's_order": {"agree": 3, "disagree": 0}}, "all methods": {"on_each_member's_sign": {"agree": 3, "disagree": 0}, "on_each_pair's_order": {"agree": 0, "disagree": 3}}, "HSE06-D3(BJ) against r²SCAN+rVV10": {"on_each_member's_sign": {"agree": 3, "disagree": 0}, "on_each_pair's_order": {"agree": 3, "disagree": 0}, "mean_difference": -0.31, "mean_absolute_difference_as_percent_of_the_mean_size": 13.3, "mean_absolute_difference_in_changes_between_members_as_percent_of_their_mean_size": 38.5}, "rev-vdW-DF2 against r²SCAN+rVV10": {"on_each_member's_sign": {"agree": 3, "disagree": 0}, "on_each_pair's_order": {"agree": 3, "disagree": 0}, "mean_difference": -0.567, "mean_absolute_difference_as_percent_of_the_mean_size": 24.4, "mean_absolute_difference_in_changes_between_members_as_percent_of_their_mean_size": 46.2}, "ωB97M-V against r²SCAN+rVV10": {"on_each_member's_sign": {"agree": 3, "disagree": 0}, "on_each_pair's_order": {"agree": 3, "disagree": 0}, "mean_difference": -0.123, "mean_absolute_difference_as_percent_of_the_mean_size": 5.3, "mean_absolute_difference_in_changes_between_members_as_percent_of_their_mean_size": 19.2}, "RPBE against r²SCAN+rVV10": {"on_each_member's_sign": {"agree": 3, "disagree": 0}, "on_each_pair's_order": {"agree": 0, "disagree": 3}, "mean_difference": -1.38, "mean_absolute_difference_as_percent_of_the_mean_size": 59.3, "mean_absolute_difference_in_changes_between_members_as_percent_of_their_mean_size": 161.5}}}]}